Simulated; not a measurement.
{"formula": "CaIrF5", "space_group": "C2/c", "property": "band gap", "method": {"name": "HSE06, without phonons or spin–orbit coupling, but for the values that name the coupling", "program": "dft", "known_error": "We have no test on such crystals, and in our tests on nine compounds of Pd, Pt or Ir without moments, none an oxide, fluoride or chloride, HSE06 missed the measured gap by 0.3 eV on average, either way."}, "notes": ["If this gap lies between the filled and the empty d levels of Ir, excitations within that shell can absorb light far below it.", "The change that spin–orbit coupling makes to the gap is from HSE06 made self-consistent with it.", "Coordinates of k are in the reciprocal axes of the conventional cell."], "values": {"band_gap_eV": 3.14, "gap_type": "direct", "valence_top_at": "zone-boundary point k = (1, 0, 0)", "conduction_bottom_at": "zone-boundary point k = (1, 0, 0)", "least_direct_gap_eV": 3.14, "band_gap_with_spin_orbit_eV": 3.05, "least_direct_gap_with_spin_orbit_eV": 3.05}, "structure": {"cell": {"a": 9.143, "b": 6.671, "c": 7.604, "beta": 114.36}, "sites": [["Ca", "4e", 0, 0.4636, 0.25], ["Ir", "4a", 0, 0, 0], ["F", "4e", 0, 0.1018, 0.25], ["F", "8f", 0.01, 0.2995, 0.9721], ["F", "8f", 0.2378, 0.0259, 0.6238]], "relaxed_in": "r²SCAN", "starting_structure": "a calculated one from the Alexandria database"}, "ground_state": {"method": "r²SCAN", "program": "dft", "energy_above_hull_meV_per_atom": 57, "band_gap_eV": 1.52, "band_gap_with_spin_orbit_eV": 1.41, "magnetic_order": "none"}, "run_times": {"this_property": ["HSE06 single point with band energies, 2 runs (14 atoms): 10 s (18 k-points, bands at 1 k-point) and 21 s (48 k-points, bands at 5 k-points) on 16 vCPUs (AMD EPYC).", "HSE06+SOC single point with band energies (14 atoms, 18 k-points, bands at 1 k-point): 60 s on 16 vCPUs (AMD EPYC).", "Together these used 24 vCPU-minutes."]}}